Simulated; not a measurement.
{"formula": "CuPdCl6", "space_group": "C2/m", "property": "band gap", "method": {"name": "HSE06, without phonons or spin–orbit coupling", "program": "dft", "known_error": "In our tests on 44 magnetic insulators of 3d metals, HSE06 missed the measured gap, mostly an edge of absorption, by 0.7 eV on average, and was usually too wide."}, "notes": ["Whether the gap is direct is judged in the zone of the magnetic cell, which is twice as large as the crystal's primitive cell and folds its bands.", "The remaining notes are on the crystal's structure and ground state.", "r²SCAN binds monovalent Cu in halides too weakly against divalent Cu and the metal, by 0.3 to 0.5 eV for each Cu atom in our tests against measurement. So it makes the real CuCl, CuBr and CuI unstable, and halides with less Cu too stable.", "r²SCAN+rVV10 can choose the wrong magnetic order, or give one to a crystal that really has none."], "values": {"band_gap_eV": 1.28, "gap_type": "direct", "least_direct_gap_eV": 1.28, "sizes_of_the_largest_moments_within_atomic_spheres_μB": {"Cu": 0.66}}, "structure": {"cell": {"a": 6.062, "b": 10.073, "c": 6.059, "beta": 111.82}, "sites": [["Cu", "2a", 0, 0, 0], ["Pd", "2d", 0, 0.5, 0.5], ["Cl", "4i", 0.2676, 0, 0.7332], ["Cl", "8j", 0.2457, 0.156, 0.2461]], "relaxed_in": "r²SCAN+rVV10", "starting_structure": "a calculated one from the Alexandria database"}, "ground_state": {"method": "r²SCAN+rVV10", "program": "dft", "energy_above_hull_meV_per_atom": 17, "band_gap_eV": 0.29, "magnetic_order": "antiferromagnetic"}, "run_times": {"this_property": ["HSE06 single point with band energies, 2 runs (16 atoms, 24 k-points, spin-polarised): 72 s (bands at 14 k-points) and 99 s (bands at 8 k-points) on 16 vCPUs (Intel Xeon)."]}}